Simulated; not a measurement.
{"formula": "RbTlSrCl6", "space_group": "P-31c", "property": "spin–orbit splittings at the band edges", "method": {"name": "r²SCAN with spin–orbit coupling", "program": "dft", "known_error": "In our tests on 11 semiconductors with no atom heavier than tellurium, r²SCAN's split-off energies were typically 5% under the measured ones (in Carrier and Wei, arXiv:cond-mat/0403409), while its gaps are usually too narrow, and its spin splittings have had only one test against measurement (Sakano et al., arXiv:1205.3005)."}, "notes": ["The bands, and so the gap, were made self-consistent with spin–orbit coupling, with no atom moved.", "The crystal has an inversion, which with time reversal keeps every level twofold, so no band's spins are split.", "Coordinates of k are in the reciprocal axes of the conventional cell.", "The remaining notes are on the crystal's structure and ground state.", "The gap of a halide in r²SCAN+rVV10 is typically 25 to 35% too narrow, by our tests."], "values": {"r²SCAN_gap_without_the_coupling_eV": 3.08, "r²SCAN_gap_with_the_coupling_eV": 3.09, "valence_top_at": "near k = (0.5, −0.25, 0.42)", "conduction_bottom_at": "Γ", "valence_spin_splitting_meV": 0, "valence_spin_splitting_coefficient_α_eV_Å": 0, "conduction_spin_splitting_meV": 0, "conduction_spin_splitting_coefficient_α_eV_Å": 0}, "structure": {"cell": {"a": 7.239, "c": 13.217}, "sites": [["Rb", "2b", 0, 0, 0], ["Tl", "2c", "1/3", "2/3", 0.25], ["Sr", "2d", "2/3", "1/3", 0.25], ["Cl", "12i", 0.0296, 0.387, 0.1347]], "relaxed_in": "r²SCAN+rVV10", "starting_structure": "a calculated one from the Alexandria database"}, "ground_state": {"method": "r²SCAN+rVV10", "program": "dft", "energy_above_hull_meV_per_atom": 55, "magnetic_order": "none"}, "notes_on_the_results": {"notes": ["Without the coupling, neither edge is a threefold level that lies clear of the other bands, so no split-off energy is given."]}, "run_times": {"this_property": ["r²SCAN single point, 2 runs (18 atoms): 20 s (75 k-points) and 21 s (32 k-points) on 4 vCPUs (Intel Xeon).", "r²SCAN single point with band energies (18 atoms, 32 k-points, bands at 25 k-points): 26 s on 16 vCPUs (Intel Xeon).", "r²SCAN single point with band energies (18 atoms, 32 k-points, bands at 9 k-points): 20 s on 4 vCPUs (Intel Xeon).", "r²SCAN+SOC single point with band energies (18 atoms, 32 k-points, with a search for the band edges over many further k-points): 17 s on 16 vCPUs (Intel Xeon).", "Together these used 16 vCPU-minutes."]}}